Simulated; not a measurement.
{"formula": "Li4Sr3P4", "space_group": "Immm", "property": "Bader charges", "method": {"name": "r²SCAN, with Bader's analysis of the density", "program": "our DFT code", "known_error": "In our tests on over 100 crystals, our DFT code's and VASP's mean charges of an element differed by 0.01 e in the median, and by about 0.3 e at most, in perchlorates, where our DFT code's match a calculation with all the electrons."}, "notes": ["Sites are numbered by element in the order of the structure's list, and are given only where an element's atoms differ by 0.05 e or more.", "A Bader charge is not an oxidation state: in a salt it's usually smaller, and in an alloy it also counts how the atoms share the space.", "Our own script averages the atoms' charges, and gives any maximum of the density on a bond between two like atoms of a non-metal or metalloid to those atoms."], "caution": "The crystal's structure or ground state is in some doubt; see the notes after the results.", "structure": {"cell": {"a": 4.406, "b": 6.802, "c": 14.655}, "sites": [["Li", "8l", 0, 0.3046, 0.323], ["Sr", "2a", 0, 0, 0], ["Sr", "4j", 0.5, 0, 0.3695], ["P", "4h", 0, 0.1671, 0.5], ["P", "4i", 0, 0, 0.2117]], "relaxed_in": "r²SCAN", "starting_structure": "a calculated one, made by putting other elements into a structure from the Materials Project or the Crystallography Open Database and relaxing it with the learned potential PET-OMat"}, "values": {"mean_charges_e": {"Li": 0.86, "Sr": 1.39, "P": -1.9}, "charges_of_unlike_sites_e": {"Sr1": 1.42, "Sr2": 1.37, "P1": -1.48, "P2": -2.31}, "mean_basin_volumes_Å3": {"Li": 3.7, "Sr": 19.1, "P": 36.9}}, "ground_state": {"method": "r²SCAN", "program": "our DFT code", "energy_above_hull_meV_per_atom": 0, "magnetic_order": "none"}, "notes_on_the_results": {"notes": ["The remaining notes are on the crystal's structure and ground state.", "In r²SCAN, a gap as narrow as this crystal's is often half the real one, or less."]}, "run_times": {"this_property": ["Our DFT code, r²SCAN single point with Bader charges (11 atoms, 200 k-points): 22 s on 4 vCPUs (Intel Xeon)."]}}